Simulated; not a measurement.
{"formula": "LaRu4P3", "space_group": "P4/mmm", "property": "relaxed structure and formation energy", "method": {"name": "r²SCAN", "program": "dft", "known_error": "On compounds other than oxides and halides in our tests, it missed measured formation enthalpies by 0.06 eV per atom and volumes by 1.6% on average. Its competing phases and elements may have used any of our builds. Put on one zero, their energies agreed within 0.13 meV per atom in nine of ten, but about one magnetic run in fifty ended in another state."}, "notes": ["A learned potential took the relaxation's first steps, and DFT finished it. No distortion of lower symmetry was looked for, except any that an order of spins or orbitals brings, so the crystal may be unstable against one.", "The hull is built from a list of measured and predicted phases of these elements, in the same method. Most of those were relaxed by a learned potential and then loosely by DFT, which in a few left the potential's cell as it was.", "In our tests the cohesive energies of 22 transition metals missed by 0.4 eV per atom on average, and a compound carries its elements' errors in proportion.", "The states at the Fermi level are averaged over about 0.1 eV.", "A label such as P1 counts that element's sites, in the structure's order.", "The formation energy is relative to double hcp La, hcp Ru and black P (measured enthalpies usually start from red P or else from white P, which lies higher).", "Our list of phases has no other structure of this formula, so none was compared."], "values": {"formation_energy_eV_per_atom": -0.874, "energy_above_hull_meV_per_atom": 39, "cohesive_energy_eV_per_atom": 5.78, "band_gap_eV": 0.0, "states_at_fermi_level_per_eV_per_atom": 0.59, "unenhanced_sommerfeld_coefficient_mJ_per_K2_per_mol_of_atoms": 1.38, "density_g_per_cm3": 8.17, "volume_Å3_per_atom": 16.16, "magnetic_order": "none", "dimensions_of_bonding": 3, "is_polar": false, "nearest_neighbours_Å": {"Ru–P": 2.28, "La–P": 3.23}, "neighbours": {"La": "8 P at 3.23 Å, 8 Ru at 3.32 Å and 4 La at 4.01 Å [distorted LaP₈ cube; 2 more P at 4.03 Å]", "Ru": "4 P (2 at 2.28 and 2 at 2.43 Å), 5 Ru (1 at 2.76 and 4 at 2.83 Å) and 2 La at 3.32 Å [RuP₄ tetrahedron, angles 106 to 123°]", "P1": "8 Ru at 2.43 Å", "P2": "4 Ru at 2.28 Å and 4 La at 3.23 Å"}, "lowest_mixture_of_other_formulas": [{"formula": "La2Ru12P7", "space_group": "P-6", "share_of_atoms": 0.525, "formation_energy_eV_per_atom": -0.792, "structure_is_from": "Alexandria"}, {"formula": "LaRu2P2", "space_group": "I4/mmm", "share_of_atoms": 0.375, "formation_energy_eV_per_atom": -1.155, "structure_is_from": "the Materials Project"}, {"formula": "RuP", "space_group": "Pnma", "share_of_atoms": 0.1, "formation_energy_eV_per_atom": -0.631, "structure_is_from": "the Materials Project"}], "energy_above_that_mixture_meV_per_atom": 39}, "structure": {"cell": {"a": 4.007, "c": 8.052}, "sites": [["La", "1a", 0, 0, 0], ["Ru", "4i", 0, 0.5, 0.3283], ["P", "1b", 0, 0, 0.5], ["P", "2h", 0.5, 0.5, 0.1933]], "relaxed_in": "r²SCAN", "before_relaxation": {"source": "a calculated one from the Alexandria database", "space_group": "P4/mmm", "cell": {"a": 4.03, "c": 7.996}, "sites": [["La", "1a", 0, 0, 0], ["Ru", "4i", 0, 0.5, 0.3255], ["P", "1b", 0, 0, 0.5], ["P", "2h", 0.5, 0.5, 0.1854]]}}, "notes_on_the_results": {"notes": ["Through its 8 P, La shares faces with 4 La, edges with 4 La and 8 Ru, and corners with 16 Ru. Through its 4 P, Ru shares edges with 2 La and 5 Ru, and corners with 4 La and 10 Ru (Ru–P–Ru 109 to 180°).", "No lower state came from starting with parallel or opposed spins."]}, "run_times": {"relaxation_and_ground_state": ["The learned potential PET-MAD, first guess at the structure, which DFT may not use (8 atoms): 20 s on 4 vCPUs (Intel Xeon).", "r²SCAN single point, 12 runs: from 5 s (8 atoms, 216 k-points, light settings) to 16 s (16 atoms, 144 k-points, spin-polarised, light settings) on 4 vCPUs (AMD EPYC), summing to 1.8 min.", "r²SCAN single point (16 atoms, 147 k-points, spin-polarised, light settings): 8 s on 16 vCPUs (AMD EPYC).", "r²SCAN relaxation (8 atoms, 294 k-points, 7 steps): 17 s on 4 vCPUs (AMD EPYC).", "r²SCAN single point with band energies (8 atoms, 384 k-points, bands at 160 k-points): 14 s on 4 vCPUs (AMD EPYC).", "Together these used 13 vCPU-minutes."]}}